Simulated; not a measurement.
{"formula": "Zr2CuGe2", "space_group": "C2/m", "property": "electric field gradients and quadrupole couplings", "method": {"name": "r²SCAN", "program": "dft", "known_error": "In our tests on 74 crystals, 83 quadrupole couplings of various elements lay typically 10% from the measured ones, and within 25% four times in five, though small ones can be far off."}, "notes": ["The gradients are for atoms at rest. Vzz is the tensor's principal value of largest size. A coupling is the size of eQVzz/h, for the isotope's tabulated quadrupole moment Q (Stone, IAEA, INDC(NDS)-0833, 2021). A site's number counts its element's sites in the structure's order."], "structure": {"cell": {"a": 10.166, "b": 3.907, "c": 9.754, "beta": 117.25}, "sites": [["Zr", "4i", 0.0076, 0, 0.175], ["Zr", "4i", 0.1919, 0, 0.6073], ["Cu", "4i", 0.2917, 0, 0.1593], ["Ge", "4i", 0.3534, 0, 0.9347], ["Ge", "4i", 0.4692, 0, 0.6124]], "relaxed_in": "r²SCAN", "starting_structure": "a calculated one from the Alexandria database"}, "values": {"sites": {"Zr1": {"Vzz_1e21_V_per_m2": -3.87, "asymmetry": 0.24, "isotope": "91Zr", "quadrupole_coupling_size_MHz": 16.4, "highest_NQR_line_MHz": 4.88}, "Zr2": {"Vzz_1e21_V_per_m2": -1.43, "asymmetry": 0.73, "isotope": "91Zr", "quadrupole_coupling_size_MHz": 6.1, "highest_NQR_line_MHz": 1.69}, "Cu": {"Vzz_1e21_V_per_m2": -1.56, "asymmetry": 0.76, "Vzz_axis": "at 70° to its shortest bond (to Ge)", "isotope": "63Cu", "quadrupole_coupling_size_MHz": 8.31, "highest_NQR_line_MHz": 4.53}, "Ge1": {"Vzz_1e21_V_per_m2": 10.5, "asymmetry": 0.02, "isotope": "73Ge", "quadrupole_coupling_size_MHz": 49.6, "highest_NQR_line_MHz": 8.27}, "Ge2": {"Vzz_1e21_V_per_m2": 6.67, "asymmetry": 0.47, "isotope": "73Ge", "quadrupole_coupling_size_MHz": 31.6, "highest_NQR_line_MHz": 5.17}}}, "ground_state": {"method": "r²SCAN", "program": "dft", "energy_above_hull_meV_per_atom": 16, "magnetic_order": "none"}, "notes_on_the_results": {"notes": ["By Löwdin's projections, Cu's d orbitals hold 9.66 electrons, and dxy + dx²−y² − (dxz + dyz)/2 − dz² is −0.01, with z along the axis of Vzz. These counts move charge from anions to cations, so they compare only between sites with like neighbours, and to about 0.03 electron. A positive imbalance makes Vzz more positive, but uneven p orbitals, which aren't counted, often outweigh it.", "At Zr1, Zr2, Ge1 and Ge2, a coarser mesh of k-points may change the gradient by up to a quarter, or by 0.04 × 10²¹ V/m² where it is small."]}, "run_times": {"this_property": ["r²SCAN single point with electric field gradients, 2 runs (10 atoms): 20 s (1,152 k-points) and 31 s (2,688 k-points) on 16 vCPUs (AMD EPYC).", "r²SCAN single point (10 atoms, 540 k-points): 17 s on 16 vCPUs (AMD EPYC).", "Together these used 18 vCPU-minutes."]}}